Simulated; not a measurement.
{"formula": "Ca2MnRhO6", "space_group": "C2/m", "property": "Bader charges", "method": {"name": "r²SCAN+U (U = 1.7 eV on Mn), with Bader's analysis of the density", "program": "our DFT code", "known_error": "In our tests on over 100 crystals, our DFT code's and VASP's mean charges of an element differed by 0.01 e in the median, and by about 0.3 e at most, in perchlorates, where our DFT code's match a calculation with all the electrons."}, "notes": ["A Bader charge is not an oxidation state: in a salt it's usually smaller, and in an alloy it also counts how the atoms share the space.", "Our own script averages the atoms' charges, and gives any maximum of the density on a bond between two like atoms of a non-metal or metalloid to those atoms.", "Electrons between the atoms, as in an electride, count as an atom's unless the density has a maximum there.", "The remaining notes are on the crystal's structure and ground state.", "r²SCAN+U can choose the wrong magnetic order, or give one to a crystal that really has none."], "caution": "The crystal's structure or ground state is in some doubt; see the notes after the results.", "values": {"mean_charges_e": {"Ca": 1.61, "Mn": 2.0, "Rh": 1.63, "O": -1.14}, "mean_basin_volumes_Å3": {"Ca": 11.2, "Mn": 6.6, "Rh": 10.6, "O": 11.5}}, "structure": {"cell": {"a": 9.292, "b": 5.331, "c": 5.415, "beta": 125.81}, "sites": [["Ca", "4i", 0.2504, 0, 0.7383], ["Mn", "2a", 0, 0, 0], ["Rh", "2d", 0, 0.5, 0.5], ["O", "4i", 0.2434, 0, 0.1512], ["O", "8j", 0.0519, 0.2451, 0.296]], "relaxed_in": "r²SCAN+U (U = 1.7 eV on Mn)", "starting_structure": "a calculated one from the Alexandria database"}, "ground_state": {"method": "r²SCAN+U", "program": "our DFT code", "energy_above_hull_meV_per_atom": 61, "magnetic_order": "ferromagnetic"}, "notes_on_the_results": {"notes": ["The remaining notes are on the crystal's structure and ground state.", "Another structure of this formula, one from OQMD in space group P2_1/m, lies 25 meV per atom below the crystal.", "The crystal comes out as a metal with its U, which suits insulators: a U favours moments, and an order of charges or orbitals that would open a gap can be missed.", "The ground state leaves out spin–orbit coupling, which is strong on Rh, and can change or remove the moments, and with them the order and any gap."]}, "run_times": {"this_property": ["Our DFT code, r²SCAN+U single point with Bader charges (10 atoms, 800 k-points, spin-polarised): 38 s on 16 vCPUs (AMD EPYC)."]}}